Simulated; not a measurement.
{"formula": "ZnPtF6", "space_group": "R-3", "property": "point defect", "of": {"defect": "Zn on Pt's site"}, "method": {"name": "HSE06 supercell at one k-point, with the atoms held where r²SCAN left them after a search in PBEsol, and corrected for its size", "program": "VASP 6.6.1, with our DFT code for the band gap and the permittivities, and pydefect 0.10.1 for the correction", "known_error": "This sort of defect wasn't checked systematically, but donors' levels deeper than 0.1 eV were 0.3 eV from measured ones on average, and anion vacancies' 0.5 eV; it binds localised holes less deeply than our study in r²SCAN, by up to 2 eV in the widest gaps."}, "notes": ["Charges from 0 to −2 were calculated, in a supercell of 64 atoms whose images lie 9.9 Å apart. There, at one k-point, VASP relaxed seven defect structures with PBEsol, and then, with r²SCAN, the best at each charge that the defect held. A relaxation stops, often at its first step in the second functional, once it is predicted to gain under 4 meV more in the first or 8 meV in the second, and that gain is counted. One that runs out of steps may have up to 50 meV left. The size correction (after Kumagai and Oba) uses a static permittivity of 5.3 to 6.1 by axis.", "Only the nearest neighbours are listed, so longer bonds may be left out.", "In such a compound of Pt, HSE06's gap may be too wide as well as too narrow, and the levels' depths err with it.", "The remaining notes are on the crystal's structure and ground state.", "In our tests on compounds of Rh, Ir, Pd, Pt or Au with oxygen or a halogen, the gap in r²SCAN was typically 30 to 50% narrower than HSE06's, which may itself be too wide.", "With spin–orbit coupling a gap in r²SCAN is usually too narrow, so it needn't be nearer the real one than the gap without."], "values": {"host_band_gap_eV": 4.36, "stable_charges": null, "transition_levels": [{"charges": "0/-1", "above_valence_band_eV": null, "below_conduction_band_eV": null}, {"charges": "-1/-2", "above_valence_band_eV": null, "below_conduction_band_eV": null}]}, "structure": {"cell": {"a": 4.971, "c": 13.79}, "sites": [["Zn", "3a", 0, 0, 0], ["Pt", "3b", 0, 0, 0.5], ["F", "18f", 0.0084, 0.3556, 0.2488]], "relaxed_in": "r²SCAN", "starting_structure": "a measured one from the Crystallography Open Database"}, "ground_state": {"method": "r²SCAN", "program": "our DFT code", "energy_above_hull_meV_per_atom": 0, "magnetic_order": "none"}, "notes_on_the_results": {"notes": ["VASP then ran HSE06 on two of the defect's structures and on the perfect cell, with the atoms held. Those are the states that were stable in r²SCAN or might become so, and the hybrid hasn't tested any other charge. The valence-band top is the perfect cell's highest level, moved by r²SCAN's step from its k-point to the true top, and the gap of 4.4 eV is HSE06's by our DFT code. These values leave out spin–orbit coupling, which narrows the ground state's gap by 0.11 eV.", "The study in r²SCAN has these doubts. At a charge of −1 the hole settles on Zn, whose 3d levels r²SCAN puts too high, so that charge's energy and levels aren't settled. Whether a charge more positive than −1 is stable isn't known, since that turns on an energy that this method can't give. The hybrid ran only on its structures, so a level beside a charge of −1 isn't settled here either.", "As the Fermi level rises through the gap, the defect's charge seems to go from 0 to −1, then −2. (0/−1) isn't settled: at a charge of 0, a further hole may well be held like the one before it, but this method can't show by how much. (−1/−2) isn't settled, and came out 1.90 eV above the valence-band top and 2.47 eV below the conduction-band bottom. It isn't known whether the defect can turn positive.", "Counting from the valence-band top, the study from r²SCAN's energies, in the same gap, has (0/−1) not settled; (−1/−2) at 2.98 eV. Not all of that study's levels are settled.", "At a charge of −2, it has 6 F at 2.02 Å, where Pt had 6 F at 1.95 Å. At a charge of −1, with one unpaired electron and 90% of the atoms' spin on one Zn and four F, it has 6 F at 1.87 to 2.01 Å, where Pt had 6 F at 1.95 Å.", "The study in r²SCAN traps a hole 2.98 eV from the valence-band top, at a charge of −1. Methods can differ by half an eV or more on such a carrier, even on one structure."]}, "run_times": {"this_property": ["Our DFT code, r²SCAN single point (8 atoms, 98 k-points): 3 s on 4 vCPUs (Intel Xeon).", "Our DFT code, HSE06 single point with band energies (8 atoms, 98 k-points, bands at 1 k-point): 16 s on 16 vCPUs (Intel Xeon).", "Our DFT code, r²SCAN single point with band energies (8 atoms, 6×6×6 k-mesh, bands at 4 k-points): 5 s on 4 vCPUs (Intel Xeon).", "Our DFT code, r²SCAN DFPT Γ-point phonons, permittivity and Born charges with their ground state (8 atoms, 196 k-points): 1.9 min on 16 vCPUs (Intel Xeon).", "pydefect, finite-size charge corrections, 13 runs: 1 to 3 s each on 4 vCPUs (AMD EPYC), summing to 27 s.", "Its runs, timed or not, include those on the perfect crystal, and the semilocal search for the defect's structures."]}}